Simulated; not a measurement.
{"formula": "BaAcAlSe4", "space_group": "P2_1/m", "property": "relaxed structure and formation energy", "method": {"name": "r²SCAN+rVV10", "program": "dft", "known_error": "On compounds with a large volume per atom in our tests, it missed measured formation enthalpies by 0.06 eV per atom and volumes by 1.7% on average."}, "notes": ["A learned potential took the relaxation's first steps, and DFT finished it. No distortion of lower symmetry was looked for, except any that an order of spins or orbitals brings, so the crystal may be unstable against one.", "The values with spin–orbit coupling rest on a further run, with no atom moved. All the others leave it out.", "The hull is built from a list of measured and predicted phases of these elements, in the same method. Most of those were relaxed by a learned potential and then loosely by DFT, which in a few left the potential's cell as it was.", "A label such as Se1 counts that element's sites, in the structure's order.", "The formation energy is relative to bcc Ba, fcc Al, fcc Ac and trigonal Se.", "Our list of phases has no other structure of this formula, so none was compared.", "Actinium has no stable isotope, so this crystal is radioactive.", "The gap in r²SCAN+rVV10 is typically 20 to 30% too narrow, by our tests."], "structure": {"cell": {"a": 7.009, "b": 7.013, "c": 8.909, "beta": 108.11}, "sites": [["Ba", "2e", 0.233, 0.25, 0.4322], ["Al", "2e", 0.7196, 0.25, 0.8048], ["Ac", "2e", 0.2725, 0.25, 0.9459], ["Se", "2e", 0.9056, 0.25, 0.0778], ["Se", "2e", 0.915, 0.25, 0.6316], ["Se", "4f", 0.4917, 0.5084, 0.7537]], "relaxed_in": "r²SCAN+rVV10", "before_relaxation": {"source": "a calculated one from the Alexandria database", "space_group": "P2_1/m", "cell": {"a": 7.098, "b": 7.1, "c": 9, "beta": 107.76}, "sites": [["Ba", "2e", 0.2358, 0.25, 0.433], ["Al", "2e", 0.7231, 0.25, 0.8089], ["Ac", "2e", 0.2712, 0.25, 0.9454], ["Se", "2e", 0.9107, 0.25, 0.0795], ["Se", "2e", 0.9179, 0.25, 0.6347], ["Se", "4f", 0.4953, 0.5076, 0.758]]}}, "values": {"formation_energy_eV_per_atom": -1.965, "energy_above_hull_meV_per_atom": 8, "cohesive_energy_eV_per_atom": 4.91, "band_gap_eV": 1.85, "gap_is_direct": false, "least_direct_gap_eV": 2.06, "density_g_per_cm3": 5.64, "volume_Å3_per_atom": 29.73, "magnetic_order": "none", "formation_energy_with_spin_orbit_eV_per_atom": -1.962, "band_gap_with_spin_orbit_eV": 1.81, "least_direct_gap_with_spin_orbit_eV": 2.06, "dimensions_of_bonding": 3, "is_polar": false, "nearest_neighbours_Å": {"Al–Se": 2.36, "Ac–Se": 3.12, "Ba–Se": 3.25}, "neighbours": {"Ba": "8 Se at 3.25 to 3.65 Å", "Al": "4 Se (3 at 2.36 and 1 at 2.38 Å) [AlSe₄ tetrahedron, angles 100 to 115°]", "Ac": "8 Se (6 at 3.12 to 3.20 and 2 at 3.71 Å) and 2 Al at 3.68 and 3.72 Å [1 more Se at 4.22 Å]", "Se1": "1 Al at 2.38 Å, 3 Ac (1 at 3.14 and 2 at 3.71 Å) and 1 Ba at 3.28 Å", "Se2": "1 Al at 2.36 Å, 1 Ac at 3.12 Å and 3 Ba (1 at 3.25 and 2 at 3.65 Å)", "Se3": "1 Al at 2.36 Å, 2 Ac at 3.16 and 3.20 Å and 2 Ba at 3.36 and 3.40 Å"}, "shortest_distances_of_other_pairs_Å": {"Ba–Al": 3.95}, "lowest_mixture_of_other_formulas": [{"formula": "BaAc2Se4", "space_group": "I-42d", "share_of_atoms": 0.5, "formation_energy_eV_per_atom": -2.429, "structure_is_by_analogy": true}, {"formula": "BaAl2Se4", "space_group": "Cccm", "share_of_atoms": 0.5, "formation_energy_eV_per_atom": -1.517, "structure_is_from": "the Materials Project"}], "energy_above_that_mixture_meV_per_atom": 8}, "notes_on_the_results": {"notes": ["Through its 8 Se, Ba shares faces with 2 Ac, edges with 4 Ba, 3 Al and 2 Ac, and corners with 2 Ba, 2 Al and 4 Ac. Through its 4 Se, Al shares edges with 3 Ba and 4 Ac, and corners with 2 Ba. Through its 8 Se, Ac shares faces with 2 Ba, edges with 2 Ba, 4 Al and 4 Ac, and corners with 4 Ba and 2 Ac.", "No moments survive from a start with parallel spins.", "The band gap is indirect, from Γ to the zone-boundary point k = (0.5, 0, 0). The least direct gap lies at the zone-boundary point k = (0.5, 0, 0). Here k is in the reciprocal axes of the conventional cell."]}, "run_times": {"relaxation_and_ground_state": ["The learned potential PET-MAD, first guess at the structure, which DFT may not use (14 atoms): 10 s on 4 vCPUs (AMD EPYC).", "r²SCAN+rVV10 single point, 2 runs (14 atoms): 26 s (16 k-points) and 2.2 min (24 k-points, spin-polarised) on 4 vCPUs (Intel Xeon).", "r²SCAN+rVV10 single point (14 atoms, 96 k-points): 26 s on 16 vCPUs (Intel Xeon).", "r²SCAN+rVV10 relaxation (14 atoms, 24 k-points, 7 steps): 85 s on 16 vCPUs (Intel Xeon).", "r²SCAN+rVV10 single point with band energies, 2 runs (14 atoms, 24 k-points): 11 s (bands at 22 k-points) and 25 s (bands at 76 k-points) on 16 vCPUs (Intel Xeon).", "r²SCAN+rVV10 single point with band energies (14 atoms, 24 k-points, bands at 11 k-points): 36 s on 4 vCPUs (Intel Xeon).", "r²SCAN+rVV10+SOC single point with band energies (14 atoms, 16 k-points, bands at 13 k-points): 64 s on 16 vCPUs (AMD EPYC).", "Together these used 70 vCPU-minutes."]}}